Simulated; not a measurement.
{"material": "monolayer ZrSe₃ on Co(10-10)", "family": "contacts to monolayer semiconductors", "design": {"channel": "ZrSe3", "contact": "Co", "face": "(10-10)"}, "method": "r²SCAN+rVV10 with PAW at 420 eV and 0.1 eV of Gaussian smearing relaxes one sheet on a slab at least 6.5 Å thick, from a structure that the learned potential PET-MAD has chosen and relaxed. A metal's values are the mean of two thicknesses. The free sheet's band edges are HSE06's, with spin–orbit shifts from r²SCAN in VASP.", "check_against_measurements": {"summary": "Against published spectra of 18 monolayers on clean conductors (such as those of Bruix et al.), hole barriers were 0.20 eV off (root mean square, and 0.64 at worst), and the change from one channel to another 0.13 eV off, while three monolayer transistors' electron barriers (Xing et al. and Liu et al.) were 0.16 to 0.63 eV under the calculated ones. The change from one contact to another is much less sure: in those spectra it was 0.23 eV off, no better than predicting no change (0.20), and in devices, mostly of thicker flakes that were calculated as one sheet, it was 0.34 eV off against 0.42, a gain that rests on one laboratory's series, with only 5 of 14 large calculated changes measured at half their size or more. One more measured contact gave no result, as its relaxation didn't settle. A later comparison, with one spectrum each of MoSSe, WSSe, PtTe₂, phosphorene, arsenene and PbI₂ (such as that of Sakano et al.), was worse: their hole barriers were 0.38 eV off (0.73 for phosphorene), and a change of channel 0.41 eV, against 0.73 for predicting none. Beyond those, only the dichalcogenides of Mo and W, PtSe₂, InSe and GaSe were compared. The other properties, the metallic compounds and most of the other contacts weren't.", "properties": {"electron barrier": {"bar": "missed, with an error of 0.23 eV in a change of contact in spectra, against 0.20 for predicting no change, though it met the bar in devices and, over all the spectra, for a change of channel", "least_change_taken_as_resolved": "0.45 eV"}, "hole barrier": {"bar": "missed, with an error of 0.23 eV in a change of contact in spectra, against 0.20 for predicting no change, though it met the bar in devices and, over all the spectra, for a change of channel", "least_change_taken_as_resolved": "0.45 eV"}}, "failed": {"a barrier's change between two contacts, against spectra": "an error in a change of 0.23 eV, against a bar of 0.40 and 0.20 for predicting no change, though it beat that against devices"}}, "no_result": "The atoms were still rearranging after 11 steps of relaxation.", "run_times": ["starting structure from the learned potential PET-MAD, 2 runs (144 to 168 atoms): 143 to 171 s each on 16 vCPUs (AMD EPYC).", "r²SCAN+rVV10 relaxation in our DFT code, 6 runs (144 to 168 atoms): 5,404 to 7,563 s each on 60 vCPUs (AMD EPYC, Intel Xeon)."]}